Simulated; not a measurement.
{"formula": "CaAu2F12", "space_group": "P-4m2", "property": "barrier to an ion's migration", "of": {"ion": "Ca", "charge": 2, "mechanism": "vacancy", "path": "the easiest"}, "method": {"name": "a search for hops in the learned potential PET-MAD, which gave no path to be calculated in r²SCAN+rVV10", "program": "UPET 0.3.1 and ASE 3.30", "known_error": "For doubly charged ions in crystals without moments we have compared only four barriers with measurements, which plain r²SCAN missed by 0.1 to 0.3 eV, three of them too low."}, "notes": ["Within one search, any second potential only recalculates the energies, with no atom moved, and its figures aren't given here.", "The values leave out spin–orbit coupling.", "The remaining notes are on the crystal's structure and ground state.", "A real form can lie above another if it is made at high pressure or temperature. DFT can also misrank two forms, as r²SCAN puts rutile above anatase, and hcp Co above bcc.", "In our tests on compounds of Rh, Ir, Pd, Pt or Au with oxygen or a halogen, the gap in r²SCAN+rVV10 was typically 30 to 50% narrower than HSE06's, which may itself be too wide."], "values": {"barrier_eV": null}, "structure": {"cell": {"a": 6.015, "c": 6.465}, "sites": [["Ca", "1a", 0, 0, 0], ["Au", "2g", 0, 0.5, 0.2391], ["F", "2g", 0, 0.5, 0.5316], ["F", "2g", 0, 0.5, 0.9435], ["F", "8l", 0.2066, 0.2579, 0.2282]], "relaxed_in": "r²SCAN+rVV10", "starting_structure": "a calculated one from the Materials Project"}, "ground_state": {"method": "r²SCAN+rVV10", "program": "dft", "energy_above_hull_meV_per_atom": 34, "magnetic_order": "none"}, "notes_on_the_results": {"notes": ["No barrier is given, since the perfect crystal is unstable in the learned potential PET-MAD: relaxed from small random shifts, its atoms end up to 2.1 Å from their sites, and its energy falls by 20 meV per atom, which is too far for the search to follow hops between those sites. That rests on structures that the potential relaxed and DFT didn't.", "The remaining notes are on the crystal's structure and ground state.", "The crystal lies 34 meV per atom above another structure of this formula, one built by analogy in space group C2."]}, "run_times": {"this_property": ["The learned potential PET-MAD, relaxations and nudged elastic bands for a vacancy's hops, unfinished (59 atoms): 61 s on 16 vCPUs (AMD EPYC)."]}}